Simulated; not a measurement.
{"formula": "LaCo2Si2", "space_group": "I4/mmm", "property": "electric field gradients and quadrupole couplings", "method": {"name": "r²SCAN", "program": "dft", "known_error": "In our tests on 74 crystals, none a known magnet or with a U, 83 quadrupole couplings lay typically 10% from the measured ones, but small ones can be far off, and in four salts with nearly degenerate d orbitals Fe's Mössbauer splittings were mostly 1.6 to 3 times too large."}, "notes": ["The gradients are for atoms at rest. Vzz is the tensor's principal value of largest size. A coupling is the size of eQVzz/h, for the isotope's tabulated quadrupole moment Q (Stone, IAEA, INDC(NDS)-0833, 2021).", "The gradients are those of the magnetic state, whose order, uneven filling of the orbitals or slight distortion can give a site a gradient or an asymmetry that the structure's symmetry forbids. Where it makes a site's atoms differ, the largest is given. An NQR line leaves out the hyperfine field of that order, which would split it.", "The remaining notes are on the crystal's structure and ground state.", "r²SCAN can give a metal moments that are too large, or that the real one lacks, and can choose the wrong order."], "caution": "Some of these results are doubtful; see the notes after them.", "values": {"sites": {"La": {"Vzz_1e21_V_per_m2": -6.96, "asymmetry": 0.0, "isotope": "139La", "quadrupole_coupling_size_MHz": 34.6, "highest_NQR_line_MHz": 7.42}, "Co": {"Vzz_1e21_V_per_m2": -3.27, "asymmetry": 0.47, "Vzz_axis": "along c", "isotope": "59Co", "quadrupole_coupling_size_MHz": 33.2, "highest_NQR_line_MHz": 6.96}, "Si": {"Vzz_1e21_V_per_m2": 3.51, "asymmetry": 0.12}}}, "structure": {"cell": {"a": 4.012, "c": 10.074}, "sites": [["La", "2a", 0, 0, 0], ["Co", "4d", 0, 0.5, 0.25], ["Si", "4e", 0, 0, 0.3579]], "relaxed_in": "r²SCAN", "starting_structure": "a calculated one from the Materials Project"}, "ground_state": {"method": "r²SCAN", "program": "dft", "energy_above_hull_meV_per_atom": 0, "magnetic_order": "antiferromagnetic"}, "notes_on_the_results": {"notes": ["By Löwdin's projections, Co's d orbitals hold 7.96 electrons, and dxy + dx²−y² − (dxz + dyz)/2 − dz² is −0.16, with z along the axis of Vzz. These counts move charge from anions to cations, so they compare only between sites with like neighbours, and to about 0.03 electron. A positive imbalance makes Vzz more positive, but uneven p orbitals, which aren't counted, often outweigh it.", "At La and Si, a coarser mesh of k-points may change the gradient by up to a quarter, or by 0.04 × 10²¹ V/m² where it is small.", "The remaining notes are on the crystal's structure and ground state.", "In its magnetic order, a distortion strains the crystal by up to 1.2%, which is averaged out in the structure that is given."]}, "run_times": {"this_property": ["r²SCAN single point with electric field gradients, 2 runs (10 atoms, spin-polarised): 35 s (1,152 k-points) and 2.3 min (2,400 k-points) on 16 vCPUs (AMD EPYC).", "r²SCAN single point (10 atoms, 560 k-points, spin-polarised): 19 s on 16 vCPUs (AMD EPYC).", "Together these used 52 vCPU-minutes."]}}